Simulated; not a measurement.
{"formula": "La2FeN3", "space_group": "Immm", "property": "altermagnetism and spin splitting", "method": {"name": "r²SCAN", "program": "dft", "known_error": "Its classing of a given order agreed with a second analysis for all 137 antiferromagnets in our tests, so it is as sure as the calculated order and structure."}, "notes": ["The remaining notes are on the crystal's structure and ground state.", "r²SCAN can choose the wrong magnetic order, or give one to a crystal that really has none."], "caution": "The crystal's structure or ground state is in some doubt; see the notes after the results.", "structure": {"cell": {"a": 3.696, "b": 3.811, "c": 12.719}, "sites": [["La", "4i", 0, 0, 0.3531], ["Fe", "2a", 0, 0, 0], ["N", "2d", 0.5, 0, 0.5], ["N", "4i", 0, 0, 0.1555]], "relaxed_in": "r²SCAN", "starting_structure": "a calculated one, made by putting other elements into a structure from the Materials Project or the Crystallography Open Database and relaxing it with the learned potential PET-OMat"}, "values": {"is_altermagnet": false, "largest_spin_moment_within_a_sphere_μB": 2.33}, "ground_state": {"method": "r²SCAN", "program": "dft", "energy_above_hull_meV_per_atom": 0, "magnetic_order": "antiferromagnetic"}, "notes_on_the_results": {"notes": ["In the calculated order, spins are opposed in all of the Fe–Fe pairs at 3.70 Å and in all at 3.81 Å. The real crystal's pattern can be another.", "It isn't an altermagnet, since a translation takes one spin's atoms to the other's, which makes the two spins' bands the same at every k-point. None of the orders that were searched is one.", "The remaining notes are on the crystal's structure and ground state.", "Without a U, the gap in r²SCAN of a compound with moments on an open d shell can be several times too narrow."]}}